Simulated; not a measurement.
{"formula": "Pd7Te", "space_group": "Fm-3m", "property": "electric field gradients and quadrupole couplings", "method": {"name": "r²SCAN", "program": "our DFT code", "known_error": "In our tests on 74 crystals, 83 quadrupole couplings of various elements lay typically 10% from the measured ones, and within 25% four times in five, though small ones can be far off."}, "notes": ["The gradients are for atoms at rest. Vzz is the tensor's principal value of largest size. A coupling is the size of eQVzz/h, for the isotope's tabulated quadrupole moment Q (Stone, IAEA, INDC(NDS)-0833, 2021). A site's number counts its element's sites in the structure's order.", "Spin–orbit coupling is left out, which can move the gradients at and beside Te. In our tests it moved some heavy elements' by next to nothing, and Bi's in Bi₂Se₃ by over half."], "caution": "Some of these results are doubtful; see the notes after them.", "values": {"sites": {"Pd1": {"Vzz_1e21_V_per_m2": 0.0}, "Pd2": {"Vzz_1e21_V_per_m2": 8.96, "asymmetry": 0.03, "Vzz_axis": "along ⟨110⟩ (towards a neighbouring Te)", "isotope": "105Pd", "quadrupole_coupling_size_MHz": 143, "highest_NQR_line_MHz": 42.9}, "Te": {"Vzz_1e21_V_per_m2": 0.0}}}, "structure": {"cell": {"a": 7.945}, "sites": [["Pd", "4a", 0, 0, 0], ["Pd", "24d", 0, 0.25, 0.25], ["Te", "4b", 0.5, 0.5, 0.5]], "relaxed_in": "r²SCAN", "starting_structure": "a calculated one from the Alexandria database"}, "ground_state": {"method": "r²SCAN", "program": "our DFT code", "energy_above_hull_meV_per_atom": 40, "magnetic_order": "none"}, "notes_on_the_results": {"notes": ["By Löwdin's projections, Pd2's d orbitals hold 9.38 electrons, and dxy + dx²−y² − (dxz + dyz)/2 − dz² is +0.10, with z along the axis of Vzz. These counts move charge from anions to cations, so they compare only between sites with like neighbours, and to about 0.03 electron. A positive imbalance makes Vzz more positive, but uneven p orbitals, which aren't counted, often outweigh it.", "The gradient at Pd2 is what is left of large parts that cancel. In our repeats of gradients over 0.3 × 10²¹ V/m² that passed our other checks, our DFT code's and VASP's sizes differed by over a quarter at 3 of 36 sites of Pd and 12 of 55 of Pt."]}, "run_times": {"this_property": ["Our DFT code, r²SCAN single point with electric field gradients, 2 runs (8 atoms): 12 s (12×12×12 k-mesh) and 19 s (15×15×15 k-mesh) on 4 vCPUs (AMD EPYC).", "Our DFT code, r²SCAN single point (8 atoms, 9×9×9 k-mesh): 11 s on 4 vCPUs (AMD EPYC).", "Together these used 2.8 vCPU-minutes."]}}